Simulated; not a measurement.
{"property": "adsorption energy", "adsorbate": "SiH2Cl2", "adsorbate_name": "dichlorosilane", "adsorbate_formula": "H2Cl2Si", "surface": "bare hexagonal La₂O₃(0001)", "series": ["Adsorption of the chlorosilanes on bare hexagonal La₂O₃(0001), changing the number of Cl", "Adsorption of the disubstituted silanes, SiH2X2, on bare hexagonal La₂O₃(0001), changing the group X", "Adsorption of SiH2Cl2 on bare oxides, changing the oxide", "Adsorption of SiH2Cl2 on hexagonal La₂O₃(0001), changing how the surface is ended"], "definition": "The energy of the slab with one adsorbate, less those of the relaxed clean slab and the free adsorbate, so that a negative one means binding. It has no zero-point, thermal or spin–orbit term.", "method": "Plane-wave PAW DFT, with a dipole correction and Gaussian smearing of 0.01 eV, extrapolated to none. r²SCAN+rVV10 relaxed the slabs at a cutoff of 570 eV with the Γ point. rev-vdW-DF2, RPBE-D3, HSE06-D3 and ωB97M-V are self-consistent single points on those structures, at 510 eV (570 for ωB97M-V). D3 is the dftd3 library's, with zero damping for RPBE and Becke–Johnson damping for HSE06. The free adsorbate is in a box, at Γ. The DFT code's cutoffs are the middle of a smooth edge, and its single points have its search for lower electronic states. The slab's runs have no spin, and that with the adsorbate was tested for a magnetic state.", "slab": "The slab was cut from the bulk crystal, with 2 layers of five planes, of which the lowest is held. Its back is bare and relaxed. Its cell has 54 O and 36 La, and one adsorbate on one side, which is 0.83 per nm².", "search": "The learned potential PET-MAD with D3 proposed poses from 80 starts and 48 further moves, and a second search proposed other sites for a product. DFT took a few steps in 17 trials, and went on to relax 5. The search was for the whole molecule, and didn't look for its reactions, whose products may lie much lower. Starts were put in contact, so a barrier may lie between the gas and a structure here.", "known_errors": "Against 25 measured energies of small molecules on bare MgO, TiO₂ and ZnO, r²SCAN+rVV10 passed our check. It missed them by 0.12 eV on average (20% of their mean), always binding too strongly, and changes between like cases by 0.08 eV (23%). The other methods' errors in the energies were 9% in rev-vdW-DF2, 17% in RPBE-D3, 24% in HSE06-D3 and 19% in ωB97M-V. None of those adsorbates had Cl or Si, so this case counts as unchecked. In 76 adsorptions of molecules on silicon and, less often, its oxide and nitride, mostly weak ones, the mean differences from our values corrected to CCSD(T) were 8% (0.05 eV) for r²SCAN+rVV10, 10% for rev-vdW-DF2, 12% for ωB97M-V, 15% for RPBE-D3 and 17% for HSE06-D3. In 70 random cases, two searches that were at least as thorough as this one differed by over 0.05 eV in five (by up to 1.2 eV, or about 50%), and in a sixth only one of them found a minimum with the molecule whole. So a lower structure is missed in a few per cent or more. In 25 cases, 1.3 to 2 times the area moved the energy by 0.02 eV on average (1%), and 0.19 at most. In 27 cases on nine crystalline faces, a slab half as thick again moved it by 0.01 eV on average (1%) and 0.08 at most, but on rutile TiO₂(110) the thickness moved it by up to 0.3 eV (12%).", "adsorption_energy_eV": {"r²SCAN+rVV10": -1.34, "rev-vdW-DF2": -1.08, "RPBE-D3": -0.87, "HSE06-D3": -1.68, "ωB97M-V": -1.36}, "agreement": "The 5 functionals agree on the sign. They span 0.81 eV, or 60% of r²SCAN+rVV10's value.", "lower_product_from_another_start": {"about": "So in r²SCAN+rVV10 the whole adsorbate is at best metastable. The barrier to this wasn't calculated and may be high, and other products may lie lower.", "binding": "It is split into ClH2Si (bonded to the surface's La and O) and Cl (bonded to the surface's La). Within the adsorbate 1 Si–Cl bond opened. Within the slab 1 La–O bond formed.", "energy_from_the_same_zero_eV": {"r²SCAN+rVV10": -2.38, "rev-vdW-DF2": -2.05, "RPBE-D3": -1.84, "HSE06-D3": -2.7, "ωB97M-V": -2.43}}, "log10_of_the_desorption_rate_per_s": {"about": "Only an estimate, which takes the binding energy for the barrier. Its prefactor of 1e16 per second is assumed, and could be off by two or three powers of ten. Each 0.1 eV of error in the energy is about another, and r²SCAN+rVV10 mostly binds too strongly, so the true rate is probably higher, and may lie outside the range. A reaction may come first.", "150 °C": {"r²SCAN+rVV10": 0, "range_over_the_functionals": [-4, 6]}, "300 °C": {"r²SCAN+rVV10": 4, "range_over_the_functionals": [1, 8]}}, "in_r²SCAN+rVV10": {"geometry": {"about": "A bond here is a distance within 0.4 Å of the sum of two covalent radii, or 0.3 Å with H.", "binding": "1 of its Cl is bonded to 1 La of the surface; its Si is bonded to 1 O of the surface; 2 of its H are each bonded to 1 La of the surface.", "bonds_to_the_surface": {"adsorbate Cl (which had bonds to 1 Si) to surface La (which had bonds to 6 O)": {"ang": [3.02], "bond_index_ICOBI": [0.32]}, "adsorbate Si (which had bonds to 2 Cl and 2 H) to surface O (which had bonds to 3 La)": {"ang": [1.74], "bond_index_ICOBI": [0.58]}, "adsorbate H (which had bonds to 1 Si) to surface La (which had bonds to 6 O)": {"ang": [2.55, 2.56], "bond_index_ICOBI": [0.12, 0.12]}}, "height_of_its_lowest_Si_over_the_outermost_O_ang": 1.97, "its_most_changed_bonds_free_and_adsorbed_ang": {"Si–Cl": [[2.04, 2.174], [2.04, 2.159]], "Si–H": [[1.473, 1.516], [1.473, 1.514]]}, "largest_move_in_the_slab_but_for_H_ang": {"O": 0.23}, "shortest_distance_to_its_periodic_images_ang": 8.71}, "parts_of_the_energy_eV": {"straining_the_slab": 0.42, "straining_the_adsorbate": 1.39, "joining_the_two_in_those_shapes": -3.15}, "rVV10's_term_within_the_whole_eV": -0.3, "bader_charges_e": {"net_on_the_adsorbate's_atoms": 0.02, "at_its_closest_bonds_before_and_after": {"adsorbate Cl (which had bonds to 1 Si)": [-0.78, -0.78], "adsorbate Si (which had bonds to 2 Cl and 2 H)": [2.91, 2.98], "surface O (which had bonds to 3 La)": [-1.38, -1.55], "adsorbate H (which had bonds to 1 Si)": [-0.68, -0.71]}}, "dipole_of_the_free_adsorbate_debye": 1.12, "shift_of_the_vacuum_level_on_adsorption_eV": 1.51, "vibrations": {"about": "Harmonic and unscaled. The slab is fixed but for atoms bonded to the adsorbate (unless 6.5 or more times as heavy as their partner), so some modes are partly the slab's. The zero-point change is with all of it fixed. The adsorbed list has only modes with over 12% of their kinetic energy on the adsorbate, so it may lack the Si–O stretching against the surface, in which mostly the slab's lighter atom moves. Modes against the surface are rough, and those under 100 cm⁻¹ aren't listed.", "free_per_cm": [2277, 2264, 956, 874, 713, 596, 584, 522, 186], "adsorbed_per_cm": [2007, 1992, 1193, 1161, 723, 642, 565, 434, 368, 352, 352, 228, 212, 162, 147, 126], "change_of_zero_point_energy_on_adsorption_eV": 0.03}, "structure": {"about": "In Å, from the slab's nearest atom, with z along the outward normal.", "cell_ang": [[11.786, 0.0, 0.0], [-5.893, 10.207, 0.0], [0.0, 0.0, 31.0]], "adsorbate": ["Si 0.28 0.16 1.71", "H 0.19 1.67 1.61", "H 1.55 -0.66 1.61", "Cl -1.54 -0.90 2.16", "Cl 0.72 0.42 3.82"], "nearest_atoms_of_the_slab": ["O 0.00 0.00 0.00", "La -0.03 2.33 -0.85", "La 2.01 -1.19 -0.85", "La -2.04 -1.18 -0.80", "O 3.93 -0.01 -0.31", "O 1.96 3.41 -0.30", "O -2.00 3.40 -0.27", "O 1.95 -3.44 -0.27", "O -2.00 -3.45 -0.33", "O -3.98 -0.01 -0.33"]}}, "orbital_levels_from_the_vacuum_eV": {"about": "A thin slab's edges differ from a thick crystal's, and may be those of either face. An empty level within 1.2 eV of the vacuum is left out.", "r²SCAN+rVV10": {"clean_slab_over_the_whole_zone": {"highest_filled": -5.74, "lowest_empty": -1.34}, "free_adsorbate": {"highest_filled": -8.08}, "clean_slab_on_the_mesh": {"highest_filled": -5.81, "lowest_empty": -1.34}, "with_the_adsorbate_on_the_mesh": {"highest_filled": -7.14, "lowest_empty": -2.86, "shares_of_those_on_the_adsorbate": [0.74, 0.01]}}, "HSE06": {"clean_slab_over_the_whole_zone": {"highest_filled": -6.36}, "free_adsorbate": {"highest_filled": -8.72}, "clean_slab_on_the_mesh": {"highest_filled": -6.44}, "with_the_adsorbate_on_the_mesh": {"highest_filled": -7.77, "lowest_empty": -2.56, "shares_of_those_on_the_adsorbate": [0.77, 0.0]}}}, "runs_below": "They are those on the slab with its adsorbate, and any that ran out of memory. The references' had like inputs, and are left out with their warnings. The first steps were stopped after six on purpose, which the DFT code can call a failure.", "run_times": ["search for poses with the learned potential PET-MAD-S 1.6.0 and D3 (95 atoms): 567 s on 16 vCPUs (Intel Xeon).", "r²SCAN+rVV10 first steps from several poses in the DFT code, 5 runs (95 atoms): 174 to 642 s each on 8 vCPUs (AMD EPYC, Intel Xeon).", "r²SCAN+rVV10 relaxation, 5 runs (95 atoms): 43 to 160 s each on 8 vCPUs (AMD EPYC).", "relaxations with a learned potential, and not DFT (95 atoms): 24 s on one shared H100.", "r²SCAN+rVV10 forces at displaced structures, for vibrations, in the DFT code (95 atoms): 2,508 s on 8 vCPUs (Intel Xeon).", "r²SCAN+rVV10 single point, 2 runs (95 atoms): 193 to 363 s each on 8 vCPUs (AMD EPYC, Intel Xeon).", "rev-vdW-DF2 and RPBE single points, 2 runs (95 atoms): 57 to 73 s each on 8 vCPUs (AMD EPYC, Intel Xeon).", "HSE06 single point, 2 runs (95 atoms): 371 to 531 s each on 8 vCPUs (AMD EPYC, Intel Xeon).", "run in the DFT code that needed more memory, 2 runs: 947 to 1,405 s each on 8 vCPUs (AMD EPYC, Intel Xeon).", "ωB97M-V single point, 2 runs (95 atoms): 551 to 955 s each on 16 vCPUs (AMD EPYC, Intel Xeon)."]}